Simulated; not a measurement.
{"title": "Diffusion of Sn through TiC, by C vacancies", "series": ["Guests in TiC, on the C site", "Sn in conducting carbides, on a non-metal's site"], "method": "Plane-wave PAW DFT in our DFT code, in a neutral periodic cell of the ideal crystal, of fixed size, at 0 K, with no zero-point energy or spin–orbit coupling. The learned potential PET-OMat-S 1.0 proposed starting structures, and gives none of the values. r²SCAN relaxed them with quicker settings: a 2×2×2 k-mesh, a smearing of 0.2 eV, coarser grids, larger cores for a host's late metals, and plane waves that fade out around 390 eV. r²SCAN's energies are single points at those structures, on a 6×6×6 mesh (interpolated from a coarser one) with that cutoff at 390 eV and a search for lower electronic and magnetic states, and are extrapolated from a smearing of 0.1 eV to none. PBEsol, RPBE and optB86b-vdW gave single points on the coarse mesh, with spin only where r²SCAN has moments and with those structures stretched to each one's own lattice, and take r²SCAN's correction for the mesh.", "search": "The potential found 7 forms and tried 52 paths between them. r²SCAN then made 8 relaxations, screened the saddles that could matter by single points, and made 3 climbing-image elastic bands, from bent starts. No saddle's vibrations were calculated. The search allows one vacancy, within 5.6 Å of the guest, and at most one host atom on a wrong site, so it leaves out clusters of vacancies. This is diffusion through the perfect lattice, while in a real film grain boundaries are often much faster.", "definitions": "The migration barrier is the highest saddle of the lowest path found on which the guest can travel without end, over the defect's lowest form. The pair has to travel as a whole, so the vacancy must also get round the guest, or leave it and come back. A binding energy is positive where the two attract. The activation energies are the highest saddle over the lone guest on its site, with and without the cost of making the vacancy, and hold at low temperature while few guests are paired. But where a vacancy costs less than the binding energy, most guests on these sites are paired in equilibrium, so the one with equilibrium vacancies counts from the pair, and equals the migration barrier. Clusters aren't allowed for. A guest that prefers another sort of site has to pay that difference too. A removed host atom goes to a reservoir at either of two limits. Each is where the host meets that pure element (hexagonal close-packed Ti; diamond) or, if that comes first, where the other element's vacancies cost nothing. Each method has its own limits, which are named as in r²SCAN. These are outer bounds, which ignore antisites, the host's other compounds and any that the guest would form. A relaxation volume is by how much the defect would swell a free crystal, and directions are on the conventional cell's three axes.", "known_errors": "Against measurements, the main method's activation energies with equilibrium vacancies, taken at a pure element's chemical potential or midway between the two and not at these records' narrower limits, were 51% off on average (2.25 eV, and at worst 101% too high, for Mo in MoSi₂) for 10 cases in TiC, ZrC, NbC, NiAl, MoSi₂, TiSi₂, CoSi₂ and TiN, and 9 were too high. That misses our mark for the values. The other functionals erred alike. The cell's size and the search's limits explain a part. The rest, which wasn't tested, is probably that real samples are off stoichiometry, and diffuse by clusters of defects or along boundaries. So diffusion in a real film may be many decades faster. The barrier wasn't checked apart from the other terms. In tests, a final mesh 1.6 times as dense moved 9 barriers by 0.01 eV on average (0.4% of their size, and 0.03 eV at most), and 21 vacancies' formation energies by 0.03 eV on average (1.4% of their size, and 0.13 eV at most). Cells of twice the size moved 14 barriers by 0.09 eV on average (3.0% of their size, and 0.39 eV at most), and 12 vacancies' formation energies by 0.07 eV on average (2.3% of their size, and 0.29 eV at most). VASP in our DFT code's place moved 7 barriers by 0.01 eV on average (0.3% of their size, and 0.02 eV at most), and 4 vacancies' formation energies by 0.01 eV on average (0.3% of their size, and 0.02 eV at most). The search can miss a lower path or form. Of 53 routes that a test searched again, twice as hard and with other potentials, 4 ended with a saddle or a resting form over 0.1 eV lower, and 2 with one that much higher, by up to 23% of the barrier. Binding energies are less sure in proportion. The denser mesh moved 7 of them by 0.03 eV on average (9% of their size, and 0.06 eV at most), and the larger cells moved 10 by 0.04 eV (10%, and 0.14 eV at most).", "host": {"name": "TiC", "structure": "rock salt", "space_group": "Fm-3m (225)", "r²SCAN lattice constants, Å": [4.328, 4.328, 4.328], "r²SCAN bulk modulus, GPa": 263, "supercell": "128 sites, at least 12.24 Å from their images", "formation energy, eV per atom": {"r²SCAN": -1.04, "PBEsol": -0.93, "RPBE": -0.88, "optB86b-vdW": -0.97}, "r²SCAN mean Bader charges, e": {"Ti": 1.79, "C": -1.79}, "r²SCAN chemical potentials, in eV from the pure elements'": {"Ti-rich (where C vacancies cost nothing)": {"Ti": -1.29, "C": -0.8}, "C-rich": {"Ti": -2.09, "C": 0.0}}}, "values": {"migration barrier, eV": {"r²SCAN": 2.87, "PBEsol": 2.84, "RPBE": 2.6, "optB86b-vdW": 2.88}, "vacancy's formation energy, eV": {"against pure C": {"r²SCAN": 0.8, "PBEsol": 0.67, "RPBE": 0.5, "optB86b-vdW": 0.86}, "Ti-rich (where C vacancies cost nothing)": {"r²SCAN": 0.0, "PBEsol": 0.0, "RPBE": 0.0, "optB86b-vdW": 0.0}, "C-rich": {"r²SCAN": 0.8, "PBEsol": 0.67, "RPBE": 0.5, "optB86b-vdW": 0.86}}, "activation energy with equilibrium vacancies, eV": {"Ti-rich (where C vacancies cost nothing)": {"r²SCAN": 2.87, "PBEsol": 2.84, "RPBE": 2.6, "optB86b-vdW": 2.88}, "C-rich": {"r²SCAN": 3.59, "PBEsol": 3.41, "RPBE": 3.01, "optB86b-vdW": 3.65}}, "binding energy of the lowest pair, eV": {"r²SCAN": 0.09, "PBEsol": 0.09, "RPBE": 0.09, "optB86b-vdW": 0.09}, "activation energy at a fixed concentration of vacancies, eV": {"r²SCAN": 2.78, "PBEsol": 2.74, "RPBE": 2.51, "optB86b-vdW": 2.78}, "r²SCAN binding energy of a pair 5.3 Å apart, eV": 0.09, "the path's highest hop that moves the guest": {"in which": "the guest moves 2.83 Å", "its top over the lowest pair, eV": {"r²SCAN": 1.48, "PBEsol": 1.58, "RPBE": 1.39, "optB86b-vdW": 1.58}}, "directions": "That barrier is for travel in all three dimensions.", "agreement": "r²SCAN, PBEsol, RPBE and optB86b-vdW put the migration barrier from 2.60 to 2.88 eV, a spread of 10% of r²SCAN's value."}, "rates": {"about": "Each is log₁₀ of a rate in s⁻¹, as ν exp(−E/kT) with that functional's energy. ν is 18 THz, the frequency in a sine-shaped well of the limiting hop's r²SCAN height, length and mass. That leaves out the entropy and the number of equivalent hops, which can add two or more decades, and an error of 0.1 eV is 0.75 decades at 400 °C.", "one pair's passages over the highest saddle": {"100 °C": {"r²SCAN": -25.5, "PBEsol": -25.1, "RPBE": -21.9, "optB86b-vdW": -25.6}, "400 °C": {"r²SCAN": -8.2, "PBEsol": -8.0, "RPBE": -6.2, "optB86b-vdW": -8.3}, "800 °C": {"r²SCAN": -0.2, "PBEsol": -0.1, "RPBE": 1.0, "optB86b-vdW": -0.3}}}, "the lowest form, in r²SCAN": {"form": "The guest is on a site of C, 0.02 Å from its centre. Empty site: C (5.3 Å from the guest).", "guest's nearest atoms' distances, Å": {"Ti": [2.45, 2.45, 2.45, 2.45, 2.45, 2.46], "C": [3.06, 3.06, 3.08, 3.08, 3.08, 3.08, 3.08, 3.08, 3.09, 3.09, 3.09, 3.09]}, "guest's moment, μB": 0.0, "relaxation volume, Å³": 19.4, "atoms around the guest (x y z from it, Å)": "Ti 0.01 0.01 2.45; Ti -2.45 0.00 -0.02; Ti 0.00 -2.45 -0.02; Ti 2.45 -0.01 -0.04; Ti -0.01 2.45 -0.04; Ti 0.00 0.00 -2.46; C -2.18 0.00 2.16; C 0.00 -2.18 2.16; C -2.18 -2.18 -0.02; C 2.18 2.18 0.00; C 0.01 2.18 2.18; C 2.18 0.01 2.18; C -2.18 2.18 -0.02; C 2.18 -2.18 -0.02; C -2.18 0.00 -2.19; C 0.00 -2.18 -2.19; C 0.00 2.18 -2.19; C 2.18 0.00 -2.19"}, "the highest saddle, in r²SCAN": {"on a hop in which": "an atom of C moves 1.92 Å", "that atom's nearest atoms' distances, Å": {"C": [1.97], "Ti": [2.0, 2.05, 2.16], "Sn": [2.18]}, "guest's nearest atoms' distances, Å": {"C": [2.18], "Ti": [2.44, 2.45, 2.46, 2.47, 2.48, 2.48]}, "guest's Bader charge, e": -0.1, "guest's Bader volume, Å³": 17.2, "guest's moment, μB": 0.0, "relaxation volume, Å³": 24.5, "atoms around the guest (x y z from it, Å)": "C -1.56 0.65 1.39; Ti 0.20 -0.04 2.43; Ti 0.08 -2.44 -0.08; Ti 0.10 2.46 -0.14; Ti -2.45 -0.10 -0.30; Ti 2.48 0.03 -0.04; Ti 0.07 0.00 -2.48; C -2.05 2.04 0.08; C 0.06 -2.12 2.12; C -2.11 -2.18 -0.07; C 2.25 0.03 2.14; C 0.07 2.20 -2.21; C 2.25 -2.17 -0.06; C 0.08 -2.17 -2.24; C -2.13 0.00 -2.31; C 2.24 2.20 -0.04; C 2.24 0.01 -2.22"}, "path": {"about": "Energies here are r²SCAN's with the quicker settings, over form A, which is the lowest with the final ones. These hops can be repeated without end, and each round advances the guest by 1.53 Å along [1 0 -1] on average.", "forms": {"A": {"energy, eV": 0.0, "form": "The guest is on a site of C, 0.02 Å from its centre. Empty site: C (5.3 Å from the guest)."}, "B": {"energy, eV": 0.05, "form": "The guest is on a site of C, 0.12 Å from its centre. Empty site: C (2.9 Å from the guest)."}, "C": {"energy, eV": 2.26, "form": "The guest is on a site of C, 0.08 Å from its centre. Empty or shared sites: C (3.1 Å from the guest), C (3.1 Å from the guest). An atom of C (2.1 Å from the guest) lies off the sites, 1.47 Å from an atom of C."}}, "hops": [{"from": "B", "to": "C", "in which": "an atom of C moves 1.92 Å", "top, eV": 2.89}, {"from": "C", "to": "B", "in which": "an atom of C moves 1.92 Å", "top, eV": 2.89}, {"from": "B", "to": "B", "in which": "the guest moves 2.83 Å", "top, eV": 1.52}]}, "run_times": ["r²SCAN relaxation of the perfect supercell, in our DFT code (128 atoms): 61 s on 16 vCPUs (AMD EPYC).", "r²SCAN single points at the full cutoff, on the fine mesh with a search for lower electronic states, and on the coarse mesh, in our DFT code, 7 runs (127 to 128 atoms): 346 to 1,766 s each on 32 vCPUs (AMD EPYC, Intel Xeon).", "single points in PBEsol, RPBE, optB86b-vdW, in our DFT code, 4 runs (127 to 128 atoms): 92 to 661 s each on 8 vCPUs (AMD EPYC).", "relaxations of a reference crystal or molecule in each functional, in our DFT code, 8 runs (2 to 8 atoms): 4 to 49 s each on 8 vCPUs (AMD EPYC).", "a search for forms and paths with the learned potential PET-OMat-S 1.0, which only proposes structures (127 atoms): 835 s on 8 vCPUs (AMD EPYC).", "a stretch of the search for the lowest path, which is many r²SCAN relaxations and elastic bands, in our DFT code (127 atoms): 1,342 s on 16 vCPUs (AMD EPYC).", "a search for single sites' forms with the learned potential PET-OMat-S 1.0, which only proposes structures, 2 runs (127 to 128 atoms): 95 to 354 s each on 4 vCPUs (AMD EPYC).", "r²SCAN relaxations of one site, in our DFT code, 2 runs (127 to 128 atoms): 51 to 93 s each on 8 vCPUs (AMD EPYC)."]}